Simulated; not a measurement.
{"formula": "CrCo2Ir", "space_group": "Cmcm", "property": "orbital make-up of the electronic states", "method": {"name": "r²SCAN, with Löwdin's projections of the states", "program": "our DFT code", "known_error": "In our tests on 61 crystals, our DFT code and VASP agreed within 0.05 eV on a centre and 1 point on a share nine times in ten, but another choice of orbitals often changes a share by 10 to 60% of itself, and typically moves a centre by 0.1 eV, or by 0.3 for an early metal's d and 0.7 for a metal's p."}, "notes": ["Our DFT code projects the states on free atoms' orbitals, made orthogonal by Löwdin's method, and our own script averages over energy, so counts and shares are approximate.", "A shell's centre is the mean energy of the middle 80% of its filled states, over all its element's atoms, and its marks are the means around their 10% and 90% points. Its count includes its share of the bonds, so a formally empty shell has one too.", "Energies are from the Fermi level, and states are counted down to −12 eV, or −17 for Cr 3d. A shell may have gaps between its marks, so its centre is a mean and needn't be a level. Weight in a distant band can pull a mark far out, and the centre too.", "Densities of states are of both spins, and are converged to about 5%, except beside narrow peaks and in dips. Those at the Fermi level are averaged over about 0.1 eV, so beside a steep edge they take in its tail.", "The rest of the states lies in shells that aren't named, such as most elements' outer s, or in no orbital, as between the atoms. Most metals' empty p shells aren't projected on, so their neighbours' counts and shares take in part of that weight.", "These states are calculated without spin–orbit coupling, which would split Ir 5d.", "The remaining notes are on the crystal's structure and ground state.", "r²SCAN puts the magnetic metals Cr, Fe and Co too low in energy beside many of their compounds, so one that has been made can seem unstable, most of all where that element is among its competing phases.", "r²SCAN can give a metal moments that are too large, or that the real one lacks, and can choose the wrong order."], "values": {"filled_shells": {"Cr 3d": {"electrons_per_atom": 5.0, "centre_eV": -2.69, "lower_mark_eV": -5.3, "upper_mark_eV": -0.7}, "Co 3d": {"electrons_per_atom": 7.7, "centre_eV": -2.78, "lower_mark_eV": -5.0, "upper_mark_eV": -0.9}, "Ir 5d": {"electrons_per_atom": 8.0, "centre_eV": -3.81, "lower_mark_eV": -5.8, "upper_mark_eV": -1.3}}, "states_at_the_fermi_level_per_eV_per_atom": 0.58, "mean_states_per_eV_per_atom_in_ranges_from_the_fermi_level": {"−1.5 to 0 eV": 1.07, "−0.3 to 0 eV": 0.55, "0 to 0.3 eV": 0.65, "0 to 1.5 eV": 1.14}, "shares_at_the_fermi_level_percent": {"Co 3d": 52, "Cr 3d": 23, "Ir 5d": 14, "the rest": 11}, "states_at_the_fermi_level_per_eV_per_atom_of_its_element": {"Cr 3d": 0.53, "Co 3d": 0.6, "Ir 5d": 0.33}}, "structure": {"cell": {"a": 5.167, "b": 9.026, "c": 4.169}, "sites": [["Cr", "4c", 0, 0.1682, 0.25], ["Co", "8g", 0.2483, 0.9219, 0.25], ["Ir", "4c", 0, 0.665, 0.25]], "relaxed_in": "r²SCAN", "starting_structure": "a calculated one from the Open Quantum Materials Database"}, "ground_state": {"method": "r²SCAN", "program": "our DFT code", "energy_above_hull_meV_per_atom": 79, "magnetic_order": "ferrimagnetic"}, "notes_on_the_results": {"notes": ["Within 1.5 eV of the Fermi level the density of states, per eV and atom and averaged over about 0.1 eV, is highest (1.77) at +0.85 eV. It stays above half of that from +0.33 to +1.38 eV. Within 1.5 eV of the Fermi level it is lowest (0.55) at −0.20 eV."]}, "run_times": {"this_property": ["Our DFT code, r²SCAN single point with density of states (8 atoms, 576 k-points, 3,600-point k-mesh for the density of states, spin-polarised): 62 s on 16 vCPUs (AMD EPYC)."]}}